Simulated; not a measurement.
{"formula": "Sr3CaAl8", "space_group": "P3m1", "property": "relaxed structure and formation energy", "method": {"name": "r²SCAN", "program": "dft", "known_error": "On alloys and other crystals with few anions or none in our tests, it missed measured formation enthalpies by 0.05 eV per atom and volumes by 1.5% on average. Its competing phases and elements may have used any of our builds. Put on one zero, their energies agreed within 0.13 meV per atom in nine of ten, but about one magnetic run in fifty ended in another state."}, "notes": ["A learned potential took the relaxation's first steps, and DFT finished it. No distortion of lower symmetry was looked for, except any that an order of spins or orbitals brings, so the crystal may be unstable against one.", "The hull is built from a list of measured and predicted phases of these elements, in the same method. Most of those were relaxed by a learned potential and then loosely by DFT, which in a few left the potential's cell as it was.", "The states at the Fermi level are averaged over about 0.1 eV.", "A label such as Sr1 counts that element's sites, in the structure's order.", "The formation energy is relative to fcc Sr (ferromagnetic in r²SCAN, unlike the real metal; the moments lower that metal by about 8 meV per Sr atom), fcc Ca and fcc Al."], "structure": {"cell": {"a": 5.803, "c": 9.507}, "sites": [["Sr", "1a", 0, 0, 0], ["Sr", "1a", 0, 0, 0.3673], ["Sr", "1b", "1/3", "2/3", 0.5025], ["Ca", "1b", "1/3", "2/3", 0.8667], ["Al", "1c", "2/3", "1/3", 0.4391], ["Al", "1c", "2/3", "1/3", 0.9346], ["Al", "3d", 0.4981, 0.5019, 0.1809], ["Al", "3d", 0.8341, 0.1659, 0.6881]], "relaxed_in": "r²SCAN", "before_relaxation": {"source": "a calculated one from the Alexandria database", "space_group": "P3m1", "cell": {"a": 5.839, "c": 9.455}, "sites": [["Sr", "1a", 0, 0, 0], ["Sr", "1a", 0, 0, 0.3671], ["Sr", "1b", "1/3", "2/3", 0.5023], ["Ca", "1b", "1/3", "2/3", 0.8675], ["Al", "1c", "2/3", "1/3", 0.4376], ["Al", "1c", "2/3", "1/3", 0.9355], ["Al", "3d", 0.4967, 0.5033, 0.181], ["Al", "3d", 0.8356, 0.1644, 0.6878]]}}, "values": {"formation_energy_eV_per_atom": -0.278, "energy_above_hull_meV_per_atom": 38, "cohesive_energy_eV_per_atom": 3.29, "band_gap_eV": 0.0, "states_at_fermi_level_per_eV_per_atom": 0.48, "unenhanced_sommerfeld_coefficient_mJ_per_K2_per_mol_of_atoms": 1.12, "density_g_per_cm3": 3.11, "volume_Å3_per_atom": 23.1, "magnetic_order": "none", "dimensions_of_bonding": 3, "is_polar": true, "nearest_neighbours_Å": {"Al–Al": 2.87, "Ca–Al": 3.36, "Sr–Al": 3.37}, "neighbours": {"Sr1": "12 Al (6 at 3.37, 3 at 3.40 and 3 at 3.41 Å), 1 Sr at 3.49 Å and 3 Ca at 3.58 Å", "Sr2": "12 Al (6 at 3.40, 3 at 3.42 and 3 at 3.48 Å) and 4 Sr (1 at 3.49 and 3 at 3.59 Å)", "Sr3": "12 Al (9 at 3.40 and 3 at 3.48 Å), 1 Ca at 3.46 Å and 3 Sr at 3.59 Å", "Ca": "12 Al (6 at 3.36, 3 at 3.41 and 3 at 3.42 Å) and 4 Sr (1 at 3.46 and 3 at 3.58 Å)", "Al1": "6 Al (3 at 2.90 and 3 at 2.98 Å) and 6 Sr (3 at 3.40 and 3 at 3.42 Å) [icosahedron]", "Al2": "6 Al at 2.89 Å, 3 Sr at 3.41 Å and 3 Ca at 3.41 Å [icosahedron]", "Al3": "6 Al at 2.87 to 2.98 Å, 5 Sr (2 at 3.37, 2 at 3.40 and 1 at 3.48 Å) and 1 Ca at 3.42 Å [icosahedron]", "Al4": "6 Al (3 at 2.89, 1 at 2.90 and 2 at 2.92 Å), 2 Ca at 3.36 Å and 4 Sr (3 at 3.40 and 1 at 3.48 Å) [icosahedron]"}, "lowest_mixture_of_other_formulas": [{"formula": "SrAl2", "space_group": "Imma", "share_of_atoms": 0.75, "formation_energy_eV_per_atom": -0.3, "structure_is_from": "the Materials Project"}, {"formula": "CaAl2", "space_group": "Fd-3m", "share_of_atoms": 0.25, "formation_energy_eV_per_atom": -0.363, "structure_is_from": "the Materials Project"}], "energy_above_that_mixture_meV_per_atom": 38}, "notes_on_the_results": {"notes": ["Another structure of this formula, one from the Materials Project in space group R3m, lies 19 meV per atom below the crystal. That structure has a formation energy of −0.297 eV per atom and 22.9 Å³ per atom, and is listed with 12 atoms in its primitive cell. On its own mesh of k-points, that structure's gap is zero in r²SCAN.", "No moments survive from a start with parallel spins."]}, "run_times": {"relaxation_and_ground_state": ["The learned potential PET-MAD, first guess at the structure, which DFT may not use (12 atoms): 10 s on 4 vCPUs (AMD EPYC).", "r²SCAN single point, 3 runs (12 atoms): from 9 s (144 k-points, light settings) to 17 s (144 k-points, spin-polarised, light settings) on 4 vCPUs (AMD EPYC), summing to 38 s.", "r²SCAN single point (12 atoms, 450 k-points): 9 s on 16 vCPUs (AMD EPYC).", "r²SCAN relaxation, 2 runs (12 atoms): 11 s (196 k-points, 5 steps) and 18 s (450 k-points, 7 steps) on 16 vCPUs (AMD EPYC).", "r²SCAN single point with band energies (12 atoms, 196 k-points, bands at 117 k-points): 9 s on 16 vCPUs (AMD EPYC).", "Together these used 16 vCPU-minutes."]}}